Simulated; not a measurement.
{"formula": "Ra2CuAmO6", "space_group": "I4/mmm", "property": "orbital make-up of the electronic states", "method": {"name": "r²SCAN+U (U = 3 eV on Cu), with Löwdin's projections of the states", "program": "our DFT code", "known_error": "In our tests on eleven compounds of Cr to Ni, VASP's U, which acts on other orbitals than our DFT code's, gave the d states 1 to 9 points more of the valence edge, in one made the lowest empty state another band's, and moved the d states' centre up by up to 0.4 eV and the anion's p down by up to 0.6 in the five where those were compared, while another choice of orbitals often changes a share by 10 to 60% of itself."}, "notes": ["Our DFT code projects the states on free atoms' orbitals, made orthogonal by Löwdin's method, and our own script averages over energy, so counts and shares are approximate.", "A shell's centre is the mean energy of the middle 80% of its filled states, over all its element's atoms, and its marks are the means around their 10% and 90% points. Its count includes its share of the bonds, so a formally empty shell has one too.", "What a shell has below the lowest energy that is counted, as in the 2s bands of N, O and F, is left out, so its count can be short.", "Energies are from the valence-band top, and states are counted down to −12 eV. A shell may have gaps between its marks, so its centre is a mean and needn't be a level. Weight in a distant band can pull a mark far out, and the centre too.", "The U lowers the filled states of the shell that it acts on and raises the empty ones, so these figures depend on its size.", "In reality the 5f states of Am are much changed by spin–orbit coupling and by correlation, which are left out, so their figures are only a rough guide.", "The shares of the highest filled and the lowest empty state are means over any states that are degenerate with them. Those within 0.3 eV can differ, since a flatter band nearby can outweigh that state.", "The rest of the states lies in shells that aren't named, such as most elements' outer s, or in no orbital, as between the atoms. Most metals' empty p shells aren't projected on, so their neighbours' counts and shares take in part of that weight.", "The empty d shell of Ra is projected on for the shares, and not for the counts.", "The d shells of Ra and Am are wide enough to take in part of the neighbours' states, so their weight in the filled states can be too high.", "The remaining notes are on the crystal's structure and ground state.", "Nearly all the compounds of Am and Ra from which the hull is built are copies of like elements' compounds, so a missing competing phase is likelier than usual.", "A partly filled 5f shell has several states in r²SCAN, and a calculation can end in one that is up to 0.1 eV per atom above the lowest, with another gap and another ranking of the magnetic orders. In our tests against measurement, r²SCAN bound trivalent americium too weakly, by about 0.8 eV for each Am atom, and tetravalent by 0.4. So it can make americium divalent where it really isn't.", "The ground state's moments on americium are the spins alone, without the orbital moments that spin–orbit coupling brings. In trivalent americium, the usual kind, the orbital moment cancels the spin, so americium may really have no moment.", "r²SCAN puts the filled 5f levels of americium too high and the empty ones too low, so the real gap may be much wider than r²SCAN's, as it was by 1.5 to 2 eV in our tests of three dioxides.", "r²SCAN+U can choose the wrong magnetic order, or give one to a crystal that really has none."], "caution": "The crystal's structure or ground state is in some doubt; see the notes after the results.", "structure": {"cell": {"a": 5.811, "c": 9.029}, "sites": [["Ra", "4d", 0, 0.5, 0.25], ["Cu", "2a", 0, 0, 0], ["Am", "2b", 0, 0, 0.5], ["O", "4e", 0, 0, 0.2818], ["O", "8h", 0.2406, 0.2406, 0]], "relaxed_in": "r²SCAN+U (U = 3 eV on Cu)", "starting_structure": "a guess, made by putting other elements into another crystal's structure, with its cell estimated from like compounds, by learned potentials and a fit to DFT's volumes"}, "values": {"filled_shells": {"Cu 3d": {"electrons_per_atom": 9.2, "centre_eV": -3.67, "lower_mark_eV": -5.1, "upper_mark_eV": -1.5}, "Am 6d": {"electrons_per_atom": 1.7, "centre_eV": -3.75, "lower_mark_eV": -8.8, "upper_mark_eV": -2.0}, "Am 5f": {"electrons_per_atom": 5.8, "centre_eV": -1.86, "lower_mark_eV": -3.4, "upper_mark_eV": -0.2}, "O 2p": {"electrons_per_atom": 4.9, "centre_eV": -2.37, "lower_mark_eV": -4.4, "upper_mark_eV": -0.7}}, "shares_within_0.3_eV_of_the_valence_band_top_percent": {"Am 5f": 47, "O 2p": 45, "Ra 6d": 3, "Cu 3d": 2, "the rest": 3}, "shares_within_0.3_eV_of_the_conduction_band_bottom_percent": {"Am 5f": 67, "O 2p": 29, "Ra 6d": 2, "the rest": 2}, "shares_of_the_highest_filled_state_percent": {"O 2p": 52, "Am 5f": 43, "Ra 6d": 1, "Cu 3d": 1, "the rest": 3}, "shares_of_the_lowest_empty_state_percent": {"Am 5f": 72, "O 2p": 22, "Ra 6d": 4, "the rest": 1}}, "ground_state": {"method": "r²SCAN+U", "program": "our DFT code", "energy_above_hull_meV_per_atom": 0, "magnetic_order": "antiferromagnetic"}, "notes_on_the_results": {"notes": ["The remaining notes are on the crystal's structure and ground state.", "A distortion to a lower symmetry strains the crystal by up to 0.4% and shifts atoms by up to 0.04 Å, which is averaged out in the structure that is given.", "The electrons with a U may settle in several states, and this is the lowest that a search found in this cell."]}, "run_times": {"this_property": ["Our DFT code, r²SCAN+U single point with density of states, 2 runs (20 atoms, 100 k-points, 600-point k-mesh for the density of states, spin-polarised): 2.9 to 5.5 min each on 16 vCPUs (Intel Xeon).", "Of these, the runs added for the analysis of the shells (methods run: r²SCAN+U) used 47 vCPU-minutes.", "Of these, the runs added for the analysis of the band edges (methods run: r²SCAN+U) used 87 vCPU-minutes.", "A calculation may also rest on runs that weren't added for it."]}}